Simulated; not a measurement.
{"formula": "BaCd2As2", "space_group": "P-3m1", "property": "orbital make-up of the electronic states", "method": {"name": "r²SCAN+rVV10, with Löwdin's projections of the states", "program": "our DFT code", "known_error": "In our tests on 61 crystals, our DFT code and VASP agreed within 0.05 eV on a centre and 1 point on a share nine times in ten, but another choice of orbitals often changes a share by 10 to 60% of itself, and typically moves a centre by 0.1 eV, or by 0.3 for an early metal's d and 0.7 for a metal's p."}, "notes": ["Our DFT code projects the states on free atoms' orbitals, made orthogonal by Löwdin's method, and our own script averages over energy, so counts and shares are approximate.", "A shell's centre is the mean energy of the middle 80% of its filled states, over all its element's atoms, and its marks are the means around their 10% and 90% points. Its count includes its share of the bonds, so a formally empty shell has one too.", "In our tests against measurement (in arXiv:1505.05245 and arXiv:2007.11150), r²SCAN put the d states of Zn and Cd 1.6 to 3.2 eV too high.", "Energies are from the valence-band top, and states are counted down to −17 eV. A shell may have gaps between its marks, so its centre is a mean and needn't be a level. Weight in a distant band can pull a mark far out, and the centre too.", "The shares of the highest filled and the lowest empty state are means over any states that are degenerate with them. Those within 0.3 eV can differ, since a flatter band nearby can outweigh that state.", "The empty d shell of Ba is projected on for the shares, and not for the counts.", "The d shell of Ba is wide enough to take in part of the neighbours' states, so its weight in the filled states can be too high.", "These states are calculated without spin–orbit coupling, which would split Ba 5p."], "caution": "Some of these results are doubtful; see the notes after them.", "values": {"filled_shells": {"Ba 5p": {"electrons_per_atom": 6.0, "centre_eV": -13.38, "lower_mark_eV": -13.6, "upper_mark_eV": -12.4}, "Cd 4d": {"electrons_per_atom": 10.0, "centre_eV": -8.73, "lower_mark_eV": -9.2, "upper_mark_eV": -8.3}, "As 4s": {"electrons_per_atom": 1.8, "centre_eV": -10.35, "lower_mark_eV": -11.6, "upper_mark_eV": -6.8}, "As 4p": {"electrons_per_atom": 4.8, "centre_eV": -2.13, "lower_mark_eV": -4.9, "upper_mark_eV": -0.8}}, "shares_within_0.3_eV_of_the_valence_band_top_percent": {"As 4p": 88, "Ba 5d": 4, "Cd 4d": 4, "the rest": 4}, "shares_within_0.3_eV_of_the_conduction_band_bottom_percent": {"As 4s": 16, "Ba 5d": 8, "As 4p": 7, "the rest": 69}, "shares_of_the_highest_filled_state_percent": {"As 4p": 93, "Cd 4d": 4, "the rest": 3}, "shares_of_the_lowest_empty_state_percent": {"As 4s": 35, "Ba 5d": 5, "As 4p": 4, "the rest": 55}}, "structure": {"cell": {"a": 4.521, "c": 7.688}, "sites": [["Ba", "1a", 0, 0, 0], ["Cd", "2d", "1/3", "2/3", 0.3708], ["As", "2d", "1/3", "2/3", 0.7367]], "relaxed_in": "r²SCAN+rVV10", "starting_structure": "a calculated one from the Materials Project"}, "ground_state": {"method": "r²SCAN+rVV10", "program": "our DFT code", "energy_above_hull_meV_per_atom": 0, "magnetic_order": "none"}, "notes_on_the_results": {"notes": ["The highest energy at which Ba 5p holds most of the states is −13.10 eV, and the next band begins 1.70 eV above that.", "The rest of the states lies in shells that aren't named, such as most elements' outer s, or in no orbital, as between the atoms. At the conduction-band bottom it is so large that the named shells are a poor description. Most metals' empty p shells aren't projected on, so their neighbours' counts and shares take in part of that weight.", "The remaining notes are on the crystal's structure and ground state.", "Learned potentials relaxed some other structures of this formula and put them higher, and DFT didn't calculate them, so one may still be lower.", "At its size, the gap in r²SCAN+rVV10 is typically 20 to 40% too narrow, by our tests, and can be under half the real one."]}, "run_times": {"this_property": ["Our DFT code, r²SCAN+rVV10 single point with density of states, 2 runs (5 atoms, 256 k-points, 1,568-point k-mesh for the density of states): 9 to 10 s each on 16 vCPUs (AMD EPYC).", "Of these, the runs added for the analysis of the shells (methods run: r²SCAN+rVV10) used 2.4 vCPU-minutes.", "Of these, the runs added for the analysis of the band edges (methods run: r²SCAN+rVV10) used 2.7 vCPU-minutes.", "A calculation may also rest on runs that weren't added for it."]}}